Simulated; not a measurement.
{"material": "amorphous SiO₂/largely crystalline HfO₂ with an oxide layer of 50% Rb and 50% Tb", "family": "dipole layers between amorphous silica and largely crystalline hafnia", "design": {"dopant": "Rb", "codopant": "Tb", "share": 50}, "added_cations_1e14_per_cm2": {"Rb": 3.63, "Tb": 3.63}, "method": "Learned potentials made this structure. NEP89 quenched the two films, and PET-MAD relaxed them, and then, with every mass set to 25 u, melted the middle of the stack at 5000 K, held it at 3200 K for 4.5 ps, cooled it to 1400 K in 9 ps and then to 100 K, and relaxed it. r²SCAN in our DFT code at 500 eV (PAW, Γ point, dipole correction) then relaxed it for up to 12 steps, towards 0.12 eV/Å. Atoms tagged 0 stayed where the potentials put them, and those tagged 2 moved as one body. The undoped stacks' and crystalline oxides' values were calculated beforehand in our DFT code, with the same PAW files. A threshold shift is the vacuum step of a blank, which is the same stack with a layer of HfO₂, less this stack's. The learned potential is poor for open 4f shells, so it melted Y in place of Tb, and only the DFT relaxation tells the two apart. There Tb is trivalent, with its 4f electrons held in the core, so their levels are left out of the gap.", "check_against_measurements": "This method missed its check: for six elements, differences between mean shifts were 0.32 V off, where 0.25 was allowed and predicting no change gives 0.44. That supports a large change's direction, and not its size. The other quantities are unchecked. No measured shift was compared for Rb. No measured shift was compared for Tb.", "limits": "There is no silicon channel, gate metal or fixed charge, and the layer was put at the interface by hand. The potentials have no explicit long-range electrostatics. PET-MAD's energies favour large dipoles more than r²SCAN's do, so it probably exaggerates differences between layers. The slab's free faces can set its gap. The melt's height is fixed by an assumed volume for each oxide, which the added thickness mostly repeats.", "note": "This is one small glass. Its step scatters from glass to glass by 0.6 to 1.2 V, depending on the layer, so only the mean of many is a prediction. A state's shares are as our DFT code divides it among the atoms, and another division would give other shares.", "caution": "Some of these results are doubtful; see the notes after them.", "zero_of_the_shifts": "The blank only adds HfO₂ to HfO₂, which should shift nothing, yet its vacuum step lies 0.26 ± 0.05 V from that of the stack with no layer, for an unknown cause. So the zero of these shifts is unsure by about that much, and those from the blank were mostly more negative than the measured ones.", "threshold_shift_of_all_cells_V": {"mean": -1.155, "standard_error": 0.095, "cells": 125, "mean_from_the_stack_with_no_layer": -0.887}, "r2SCAN": {"vacuum_step_hafnia_less_silica_eV": -0.978, "slab_gap_eV": 4.344, "highest_filled_state_shares": {"O": 0.95, "Si": 0.0, "Hf": 0.04, "Tb": 0.0, "Rb": 0.0}, "lowest_empty_state_shares": {"O": 0.39, "Si": 0.0, "Hf": 0.61, "Tb": 0.0, "Rb": 0.0}, "threshold_shift_V": -0.167, "largest_force_left_eV_per_angstrom": 0.063, "dopants": {"Rb": {"effective_coordination_number": 6.58, "oxygen_bond_angstrom": 2.973, "share_of_its_oxygens_on_Si": 0.67, "share_of_its_oxygens_on_Hf": 0.44}, "Tb": {"effective_coordination_number": 4.83, "oxygen_bond_angstrom": 2.245, "share_of_its_oxygens_on_Si": 0.56, "share_of_its_oxygens_on_Hf": 0.61}}, "Si_O_Si_bridges": 43, "oxygens_on_one_Si": 11, "O_O_bonds": 0}, "structure_from_the_learned_potentials": {"cell_angstrom": [10.5, 10.5, 29.0], "elements": "O O O O O O O O O Si O O Si Si O Si Si Si O O O O O O O Si O O O O O Si O O O O O O O O O O Si Si Si O Si O O O Si O O O Si Si O O Si Si Si O Si O Si Si O O Si O Si Si O Hf O O Hf Hf Hf O O Hf Hf O O O O Hf O O O O Hf Hf Hf Hf Hf O O O O Hf Hf O O O Hf O Hf O O O Hf Hf O O Hf O O Hf O Hf O O O Hf Hf O O O O O O Hf O O O O O O O O O O O Tb O Rb O O Rb Tb O Rb O Rb Tb O O Tb", "tags": "0110111011010100010100100010011100100001110011011111110100010000010011112111221212211112112211111122211222221222112122222212122111112212221211111111111111111111", "positions_angstrom": [[2.528, 2.356, 7.738], [2.289, 8.389, 11.142], [1.517, 2.786, 12.588], [9.384, 2.866, 5.466], [0.783, 0.211, 11.946], [0.169, 5.571, 11.939], [9.022, 6.856, 14.324], [5.701, 1.542, 8.124], [7.813, 3.442, 12.681], [2.338, 8.664, 9.5], [9.777, 0.232, 5.735], [4.614, 1.874, 13.329], [1.121, 2.605, 8.512], [0.981, 2.932, 15.904], [4.651, 5.591, 5.196], [5.046, 5.304, 8.35], [5.757, 1.38, 6.511], [9.917, 9.21, 9.674], [10.267, 6.33, 7.551], [9.764, 2.398, 11.592], [6.161, 8.542, 7.853], [0.676, 4.146, 8.356], [7.676, 8.779, 12.895], [8.3, 8.687, 6.184], [2.06, 7.514, 8.336], [2.782, 2.344, 6.12], [3.229, 0.316, 11.741], [6.246, 7.569, 5.41], [6.214, 5.723, 7.318], [10.113, 7.638, 10.15], [1.042, 9.669, 9.447], [9.617, 6.295, 10.959], [2.756, 3.814, 5.432], [6.211, 10.37, 6.036], [5.003, 1.862, 10.682], [10.495, 1.789, 7.671], [9.468, 9.701, 8.19], [2.093, 6.323, 6.027], [4.251, 1.66, 5.898], [3.919, 9.045, 9.249], [1.313, 2.136, 10.032], [6.444, 8.735, 10.394], [6.706, 8.83, 6.356], [8.045, 3.649, 6.052], [2.114, 9.712, 12.14], [3.22, 9.139, 16.431], [3.29, 5.213, 6.014], [8.761, 9.756, 10.646], [1.393, 4.209, 14.884], [4.939, 6.642, 9.316], [4.706, 0.93, 11.992], [5.434, 4.0, 9.235], [7.714, 0.818, 12.14], [8.242, 6.517, 11.774], [1.117, 7.121, 7.065], [8.106, 2.26, 11.586], [1.428, 1.684, 5.471], [7.371, 4.934, 5.224], [9.78, 4.975, 8.317], [0.794, 1.786, 11.528], [6.162, 5.963, 5.713], [6.855, 2.518, 6.075], [9.676, 9.382, 6.619], [8.59, 4.231, 7.492], [10.389, 1.69, 6.039], [5.396, 8.271, 9.258], [3.717, 4.89, 7.545], [0.492, 8.458, 6.374], [7.277, 9.727, 11.573], [9.214, 5.241, 9.777], [5.912, 2.452, 9.486], [7.869, 7.182, 13.214], [3.464, 9.098, 23.804], [3.49, 4.035, 17.747], [5.674, 10.168, 12.149], [5.18, 5.451, 17.928], [1.715, 2.697, 23.374], [1.716, 7.946, 23.372], [3.128, 3.126, 14.056], [6.967, 6.657, 23.74], [5.3, 2.95, 18.223], [3.464, 5.282, 22.273], [5.216, 7.945, 23.372], [9.957, 2.741, 15.436], [6.889, 3.865, 15.69], [4.012, 4.632, 13.212], [6.95, 5.248, 20.129], [10.469, 0.032, 22.273], [10.488, 5.524, 20.149], [8.698, 10.359, 18.385], [10.463, 3.847, 23.797], [5.214, 9.412, 21.984], [1.568, 1.721, 19.537], [5.012, 1.571, 19.615], [5.364, 6.499, 19.625], [0.075, 9.439, 18.447], [6.856, 4.157, 17.575], [4.858, 8.268, 18.872], [10.466, 6.658, 23.74], [3.467, 1.407, 23.746], [1.716, 4.161, 21.982], [6.771, 9.407, 18.528], [3.405, 9.532, 18.318], [8.718, 9.416, 21.98], [1.718, 1.435, 21.792], [8.719, 6.687, 21.786], [8.715, 2.695, 23.367], [10.466, 9.099, 23.798], [8.799, 1.49, 19.658], [6.963, 3.846, 23.793], [5.212, 1.433, 21.786], [6.967, 1.406, 23.737], [8.673, 6.312, 19.607], [1.699, 6.428, 19.524], [5.215, 6.684, 21.788], [7.2, 8.729, 16.749], [5.214, 2.696, 23.367], [8.715, 4.164, 21.979], [8.721, 1.436, 21.784], [10.465, 5.281, 22.272], [1.718, 6.683, 21.789], [6.966, 0.03, 22.271], [0.055, 0.137, 20.148], [3.466, 3.848, 23.8], [7.21, 7.785, 19.63], [6.964, 5.281, 22.272], [3.466, 0.03, 22.278], [10.403, 2.662, 19.697], [1.626, 0.295, 17.984], [5.162, 0.203, 18.104], [3.512, 5.722, 20.162], [3.418, 0.296, 20.081], [1.718, 9.41, 21.98], [8.717, 7.948, 23.368], [6.848, 0.48, 20.112], [3.465, 6.656, 23.744], [10.466, 1.406, 23.744], [5.213, 4.162, 21.978], [1.857, 8.373, 19.096], [6.966, 9.097, 23.797], [7.908, 2.715, 18.458], [3.234, 2.834, 19.513], [8.21, 5.711, 17.721], [1.566, 3.031, 17.428], [6.498, 6.521, 13.759], [10.142, 4.022, 13.413], [7.437, 2.49, 10.099], [2.73, 6.6, 15.077], [1.905, 1.72, 15.21], [10.401, 9.129, 16.434], [7.845, 1.114, 15.553], [1.602, 10.118, 15.507], [3.886, 3.688, 15.841], [2.714, 5.224, 10.841], [2.268, 5.66, 17.833], [5.313, 8.992, 14.623], [6.107, 4.416, 13.785], [2.171, 9.193, 13.644], [9.864, 7.585, 18.577], [8.863, 7.448, 16.401]]}, "structure_after_r2SCAN": {"cell_angstrom": [10.5, 10.5, 29.0], "elements": "O O O O O O O O O Si O O Si Si O Si Si Si O O O O O O O Si O O O O O Si O O O O O O O O O O Si Si Si O Si O O O Si O O O Si Si O O Si Si Si O Si O Si Si O O Si O Si Si O Hf O O Hf Hf Hf O O Hf Hf O O O O Hf O O O O Hf Hf Hf Hf Hf O O O O Hf Hf O O O Hf O Hf O O O Hf Hf O O Hf O O Hf O Hf O O O Hf Hf O O O O O O Hf O O O O O O O O O O O Tb O Rb O O Rb Tb O Rb O Rb Tb O O Tb", "tags": "0110111011010100010100100010011100100001110011011111110100010000010011112111221212211112112211111122211222221222112122222212122111112212221211111111111111111111", "positions_angstrom": [[2.528, 2.356, 7.738], [2.275, 8.41, 11.07], [1.363, 2.854, 12.543], [9.384, 2.866, 5.466], [0.687, 0.264, 11.876], [0.06, 5.708, 11.966], [8.657, 6.471, 14.098], [5.701, 1.542, 8.124], [7.643, 3.417, 12.549], [2.327, 8.699, 9.448], [9.777, 0.232, 5.735], [4.478, 2.01, 13.27], [1.121, 2.605, 8.512], [0.548, 2.854, 15.753], [4.651, 5.591, 5.196], [5.046, 5.304, 8.35], [5.757, 1.38, 6.511], [9.902, 9.217, 9.666], [10.267, 6.33, 7.551], [9.667, 2.457, 11.46], [6.161, 8.542, 7.853], [0.676, 4.146, 8.356], [7.582, 8.722, 12.875], [8.3, 8.687, 6.184], [2.06, 7.514, 8.336], [2.782, 2.344, 6.12], [3.165, 0.299, 11.792], [6.246, 7.569, 5.41], [6.214, 5.723, 7.318], [10.133, 7.645, 10.081], [1.03, 9.704, 9.414], [9.563, 6.349, 10.894], [2.756, 3.814, 5.432], [6.211, 10.37, 6.036], [4.908, 1.888, 10.661], [10.495, 1.789, 7.671], [9.468, 9.701, 8.19], [2.093, 6.323, 6.027], [4.251, 1.66, 5.898], [3.9, 9.081, 9.178], [1.315, 2.141, 10.023], [6.336, 8.787, 10.418], [6.706, 8.83, 6.356], [8.045, 3.649, 6.052], [1.988, 9.721, 12.056], [2.617, 9.106, 16.142], [3.29, 5.213, 6.014], [8.707, 9.688, 10.626], [1.003, 4.171, 14.834], [4.92, 6.654, 9.305], [4.615, 0.986, 11.996], [5.42, 4.005, 9.242], [7.751, 0.785, 12.116], [8.095, 6.585, 11.514], [1.117, 7.121, 7.065], [8.041, 2.231, 11.512], [1.428, 1.684, 5.471], [7.371, 4.934, 5.224], [9.78, 4.975, 8.317], [0.69, 1.854, 11.491], [6.162, 5.963, 5.713], [6.855, 2.518, 6.075], [9.676, 9.382, 6.619], [8.59, 4.231, 7.492], [10.389, 1.69, 6.039], [5.361, 8.287, 9.24], [3.717, 4.89, 7.545], [0.492, 8.458, 6.374], [7.226, 9.73, 11.576], [9.23, 5.216, 9.774], [5.851, 2.442, 9.471], [7.614, 7.082, 12.974], [2.798, 9.048, 23.474], [2.889, 4.089, 17.726], [5.649, 10.28, 12.192], [4.578, 5.503, 17.61], [1.049, 2.647, 23.043], [1.05, 7.896, 23.041], [2.842, 3.108, 14.066], [6.301, 6.607, 23.41], [4.736, 3.07, 18.231], [2.798, 5.232, 21.943], [4.549, 7.895, 23.042], [9.552, 2.64, 15.211], [6.334, 3.825, 15.415], [3.641, 4.682, 13.26], [6.3, 5.226, 19.804], [9.802, -0.018, 21.943], [9.819, 5.461, 19.839], [8.057, 10.289, 18.038], [9.797, 3.797, 23.467], [4.548, 9.362, 21.654], [0.915, 1.684, 19.2], [4.368, 1.512, 19.348], [4.728, 6.506, 19.309], [-0.549, 9.388, 18.116], [6.238, 4.123, 17.303], [4.235, 8.271, 18.56], [9.8, 6.608, 23.41], [2.8, 1.357, 23.416], [1.05, 4.111, 21.652], [6.122, 9.382, 18.164], [2.774, 9.516, 18.013], [8.051, 9.366, 21.65], [1.051, 1.385, 21.462], [8.052, 6.637, 21.456], [8.049, 2.645, 23.036], [9.8, 9.049, 23.468], [8.148, 1.421, 19.316], [6.296, 3.796, 23.463], [4.546, 1.383, 21.456], [6.3, 1.356, 23.407], [8.026, 6.277, 19.303], [0.989, 6.426, 19.209], [4.549, 6.634, 21.458], [6.574, 8.632, 16.418], [4.547, 2.646, 23.037], [8.048, 4.114, 21.648], [8.055, 1.386, 21.454], [9.798, 5.231, 21.941], [1.052, 6.633, 21.458], [6.299, -0.02, 21.941], [-0.604, 0.076, 19.81], [2.799, 3.798, 23.469], [6.584, 7.765, 19.275], [6.298, 5.231, 21.941], [2.799, -0.02, 21.947], [9.738, 2.594, 19.423], [0.968, 0.233, 17.634], [4.523, 0.217, 17.775], [2.854, 5.64, 19.778], [2.745, 0.243, 19.767], [1.052, 9.36, 21.65], [8.05, 7.898, 23.038], [6.206, 0.415, 19.792], [2.799, 6.606, 23.413], [9.799, 1.356, 23.413], [4.547, 4.112, 21.647], [1.236, 8.354, 18.791], [6.3, 9.047, 23.467], [7.308, 2.632, 18.064], [2.601, 2.769, 19.346], [7.606, 5.648, 17.427], [1.012, 2.94, 17.316], [6.168, 6.499, 13.345], [9.793, 4.169, 13.374], [7.378, 2.408, 10.03], [2.212, 6.573, 14.952], [1.524, 1.684, 15.07], [9.782, 9.034, 16.116], [7.32, 1.074, 15.171], [0.992, 10.096, 15.216], [3.39, 3.571, 15.902], [2.547, 5.293, 10.817], [1.545, 5.632, 17.545], [4.748, 8.731, 14.299], [5.789, 4.365, 13.461], [1.889, 9.104, 13.505], [9.301, 7.502, 18.284], [8.278, 7.355, 16.117]]}, "notes_on_the_results": {"known_limit": "Where our DFT code holds a lanthanide's 4f shell in the core, it uses pslibrary's PAW files with an added f projector. That projector was set by agreement with VASP, so a repeat in VASP isn't wholly independent. "}, "run_times": ["melt and quench of 2 cells with the learned potential PET-MAD, 64 runs (160 atoms): 2,003 to 4,885 s each on 4 vCPUs (AMD EPYC, Intel Xeon).", "r²SCAN relaxation in our DFT code, 125 runs (160 atoms): 117 to 984 s each on 16 vCPUs (AMD EPYC, Intel Xeon).", "HSE06 single point in our DFT code, 4 runs (160 atoms): 508 to 634 s each on 16 vCPUs (AMD EPYC)."]}